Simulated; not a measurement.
{"formula": "Zr2PS", "space_group": "R3m", "property": "optical response and colour of a metal", "method": {"name": "r²SCAN", "program": "dft", "known_error": "In our tests on 21 metals, its reflectance near 633 nm missed the measured one by 4 percentage points in the median, but by 19 to 28 in copper, TiN and AuAl₂, and in an earlier test by 38 in VN."}, "notes": ["The spectrum is that of independent particles, without local fields or spin–orbit coupling. The free electrons' damping isn't calculated, but taken as 0.1 eV. The transitions between bands are smeared by 0.1 eV, and their lifetimes, which would smooth peaks and dips, are left out.", "A reflectance is a flat surface's at normal incidence, and the colour is that of its mirror reflection in daylight. They and ε are means over polarisations. The film is free-standing and has that mean ε, and the sunlight is AM1.5G. The sphere is far smaller than the wavelength, and a value for a range is a mean over photon energy. The dip is the lowest clear local minimum from 390 to 750 nm, and its place is only rough.", "The lowest plasmon is taken as the first energy at which ε₁ rises through zero with an ε₂ under 2, or under 5 if that zero is sharp. The strongest peak of energy loss can lie far higher. Over 8 eV ε₁ often grazes zero, so the plasmon can be many eV wide, and another zero could have counted. Its energy hasn't been tested against measurement."], "structure": {"cell": {"a": 3.629, "c": 19.392}, "sites": [["Zr", "3a", 0, 0, 0], ["Zr", "3a", 0, 0, 0.1802], ["P", "3a", 0, 0, 0.5897], ["S", "3a", 0, 0, 0.4209]], "relaxed_in": "r²SCAN", "starting_structure": "a calculated one from the Alexandria database"}, "values": {"unscreened_plasma_energy_of_free_electrons_eV": 4.24, "least_unscreened_plasma_energy_over_polarisations_eV": 4.0, "polarisation_of_plasmon_and_onset": "along c", "lowest_plasmon_eV": 19.42, "interband_onset_eV": null, "reflectance_percent": {"450 nm": 39, "550 nm": 57, "633 nm": 61, "650 nm": 61}, "permittivity_at_633_nm": {"ε1": -6.7, "ε2": 20}, "dip_in_reflectance": {"wavelength_nm": 400, "reflectance_percent": 28}, "interband_ε2": {"0.5 eV": 36, "0.75 eV": 46, "1 eV": 34, "1.25 eV": 24, "1.5 eV": 22, "2 eV": 18, "3 eV": 5.7, "5 eV": 9.7}, "plasmonic_quality_−ε1/ε2_at_633_nm": 0.34, "colour_CIELAB": {"L*": 80, "a*": -2, "b*": 18, "C*": 19}, "sunlight_absorbed_by_an_opaque_piece_percent": 43, "daylight_through_a_10_nm_film_percent": 33, "width_of_hyperbolic_range_eV": 0.0, "absorption_of_a_small_sphere_in_water_um2_per_um3": {"400 to 700 nm": 25, "700 to 1350 nm": 5.7}, "mean_interband_ε2_from_800_to_2500_nm": 33}, "ground_state": {"method": "r²SCAN", "program": "dft", "energy_above_hull_meV_per_atom": 100, "magnetic_order": "none"}, "notes_on_the_results": {"notes": ["The free electrons' plasma energy is 4.24 eV (4.0 across c and 4.7 along c). The plasmon is given for light polarised along c, where the crystal conducts best. That polarisation's ε₁ first rises through zero at 1.38 eV, but with an ε₂ of 18 that is too damped to count as a plasmon. The lowest zero that is sharp, or has little loss, is the plasmon at 19.42 eV.", "Up to 8 eV, the mean ε₂ of the transitions between bands has local peaks of 48 at 0.7 eV and 10 at 5.1 eV. For light polarised along c, the ε₂ of the transitions between bands is already over 1 at 0.3 eV, the lowest energy that is looked at, so no onset is given. A clear window, in which it stays under 1 just above the plasmon, is looked for only where the plasmon lies under 5 eV.", "At 633 nm, depending on the polarisation, it reflects 62% across c and 60% along c, a contrast of 2 points.", "Between 0.5 and 5 eV, a small sphere of it in water absorbs with its most prominent peak at 2.76 eV, where its cross-section for each volume is 39 μm² per μm³ and ε is −2.7 + 7.3i for the polarisation that absorbs most. The sphere's plasmon needs ε₁ near −3.5 and a small ε₂.", "From 5.49 eV to 6.03 eV, ε₁ is negative for one polarisation and positive for another, and that is the widest of several such stretches. But to count as hyperbolic it has to be larger in size than ε₂ in both, and no such range is 0.05 eV wide. Within that stretch it comes nearest at 5.92 eV, where ε is 1.3 + 8.3i across c and −0.23 + 7.9i along c."]}, "run_times": {"this_property": ["r²SCAN single point with independent-particle optics (4 atoms, 864 k-points, 52 bands, k·p interpolation between the k-points): 29 s on 4 vCPUs (AMD EPYC)."]}}